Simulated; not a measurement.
{"formula": "Ge3TeSe2", "space_group": "P3m1", "property": "point defect", "of": {"defect": "Se on Te's site"}, "method": {"name": "r²SCAN+rVV10 supercell at one k-point, searched from several starting structures in PBEsol, corrected for its size, and set against HSE06's band edges", "program": "VASP 6.6.1, with our DFT code for the band edges and the permittivity, and pydefect 0.10.1 for the correction"}, "notes": ["Charges from +2 to −2 were calculated, in a supercell of 54 atoms whose images lie 12.0 Å apart. There, at one mean-value k-point, away from Γ, VASP relaxed 15 defect structures with PBEsol, and then, with r²SCAN+rVV10, the best at each charge that the defect held. A relaxation stops, often at its first step in the second functional, once it is predicted to gain under 4 meV more in the first or 8 meV in the second, and that gain is counted. One that runs out of steps may have up to 50 meV left. The size correction (after Kumagai and Oba) uses a static permittivity of 35 to 99 by axis.", "An electron that might trap itself beside it wasn't sought. Only the nearest neighbours are listed, so longer bonds may be left out.", "The remaining notes are on the crystal's structure and ground state.", "Without spin–orbit coupling, a narrow gap in r²SCAN+rVV10 of a compound of Sb, Te, Hg or Tl can be too wide as well as too narrow.", "With spin–orbit coupling a gap in r²SCAN+rVV10 is usually too narrow, so it needn't be nearer the real one than the gap without."], "caution": "Some of these results are doubtful; see the notes after them.", "values": {"host_band_gap_eV": 0.69, "stable_charges": [0], "transition_levels": [], "formation_energy_with_fermi_level_at_valence_band_top_eV": {"0": -0.12}, "formation_energy_with_fermi_level_in_mid_gap_eV": -0.12, "growth_for_these_energies": {"favours_the_defect": "most", "chemical_potentials_from_elements_at_0_K_eV": {"Se": -0.42, "Te": -0.07}, "in_equilibrium_with": ["the phases into which the crystal would decompose, in its place", "solid GeSe from Alexandria", "solid GeTe from Alexandria"]}}, "structure": {"cell": {"a": 4.007, "c": 10.456}, "sites": [["Ge", "1a", 0, 0, 0], ["Ge", "1b", "1/3", "2/3", 0.323], ["Ge", "1c", "2/3", "1/3", 0.6801], ["Te", "1a", 0, 0, 0.4702], ["Se", "1b", "1/3", "2/3", 0.8038], ["Se", "1c", "2/3", "1/3", 0.1246]], "relaxed_in": "r²SCAN+rVV10", "starting_structure": "a calculated one from the Open Quantum Materials Database"}, "ground_state": {"method": "r²SCAN+rVV10", "program": "our DFT code", "energy_above_hull_meV_per_atom": 55, "magnetic_order": "none"}, "notes_on_the_results": {"notes": ["Its formation energy is below zero at every Fermi level, so either the crystal takes up this defect in bulk, or a competing phase that would limit it isn't listed.", "Aligned by the mean electrostatic potential, HSE06's valence-band top lies 0.06 eV below r²SCAN+rVV10's, and its conduction-band bottom 0.09 eV above r²SCAN+rVV10's, whose gap is 0.54 eV with the supercell's settings. These values leave out spin–orbit coupling, which narrows the ground state's gap by 0.12 eV. Unless it is said below, a deep level stays put while those edges move, so its depth changes by that edge's shift.", "The defect is neutral at every Fermi level, with no level in the gap.", "At a charge of 0, it has 6 Ge at 2.58 to 3.27 Å, where Te had 6 Ge at 2.78 to 3.19 Å.", "These energies put the crystal 55 meV per atom above its competing phases of other formulas, so it is taken as level with them, which narrows the chemical potentials' range or fixes them.", "No growth is in equilibrium with so unstable a crystal. Its own atoms' chemical potentials are on average 0.06 eV higher than those that are used, and one element's may be many times that, which would shift the formation energies, but not the levels."], "on_the_method": {"known_error": "This sort of defect wasn't checked systematically, but donors' levels deeper than 0.1 eV were 0.4 eV from measured ones on average, and anion vacancies' 0.6 eV; formation energies were 0.5 eV off for Schottky and Frenkel pairs, nearly all in halides, and a like calculation of neutral oxygen vacancies was 0.8 eV off."}}, "run_times": {"this_property": ["Our DFT code, r²SCAN single point, 2 runs (6 atoms): 5 s (72 k-points) and 8 s (243 k-points) on 4 vCPUs.", "Our DFT code, r²SCAN single point with band energies (6 atoms, 192 k-points, bands at 124 k-points): 11 s on 16 vCPUs (Intel Xeon).", "Our DFT code, r²SCAN single point with band energies, 2 runs (6 atoms, 192 k-points): 6 s (bands at 15 k-points) and 14 s (bands at 39 k-points) on 4 vCPUs.", "Our DFT code, HSE06 single point with band energies, 2 runs (6 atoms, 144 k-points): 58 s (bands at 1 k-point) and 1.9 min (bands at 5 k-points) on 16 vCPUs.", "Our DFT code, r²SCAN single point with band energies (6 atoms, 144 k-points, bands at 4 k-points): 9 s on 4 vCPUs (Intel Xeon Platinum 8488C).", "Our DFT code, r²SCAN DFPT Γ-point phonons, permittivity and Born charges with their ground state (6 atoms, 243 k-points, 1,125-point k-mesh for the density and further k-points of its own for the field's response): 12 min on 4 vCPUs (Intel Xeon Platinum 8488C).", "pydefect, finite-size charge corrections, 12 runs: 2 to 3 s each on 4 vCPUs (AMD EPYC), summing to 35 s.", "Its runs, timed or not, include those on the perfect crystal, and any on an element, but not those behind its hull of competing phases."]}}